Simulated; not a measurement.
{"formula": "W5Si3", "space_group": "I4/mcm", "property": "phonon spectrum", "method": {"name": "harmonic phonons by finite displacements in r²SCAN", "program": "The DFT code for the forces and phonopy 4.13 for the interpolation, with our own scripts for the force constants and sums", "known_error": "In our tests on crystals that r²SCAN makes metals without moments, the entropy at 298 K was typically 2% from the measured one and at worst 13% too low (13 crystals), the highest optical frequency at Γ, without any longitudinal shift, typically 4% and at worst 14% (14), and the zone's boundary wasn't tested."}, "notes": ["The force constants are from frozen waves at 4 distinct wavevectors, on a superlattice that is at least 9 Å across.", "The electrons are smeared by 0.15 eV, which weakens any anomaly that comes from the Fermi surface.", "On a superlattice under 10 Å across the displacements may be off by 5% or more, since it has few of the long waves on which they rest.", "The sums over the modes are given whether or not the crystal survives to each temperature, and leave out anharmonicity, thermal expansion and the electrons' part.", "The k-points can move a metal's low modes far: in our tests a denser mesh raised one by half in one metal, and made a large imaginary one real in another.", "An instability that the Fermi surface causes between the calculated wavevectors could be missed, as could a weak one to a uniform strain.", "The Debye temperature is that of a Debye spectrum with the same mean frequency, and can lie far from the usual one, which rests on the sound waves.", "The dispersion's lines are in the reciprocal axes of the conventional cell, and run from Γ up to the wave that doubles the primitive cell. A point with * is interpolated, which is least sure for the lowest branches, and can make a real mode imaginary. On a superlattice under 10 Å across, a low mode with * can be off by half or more, as one was in our test of HfVGe.", "Wavevectors q are in the reciprocal axes of the conventional cell. After ≡ comes the shortest equivalent one.", "The values leave out spin–orbit coupling."], "values": {"has_imaginary_modes": false, "highest_frequency_cm-1": 473, "optical_frequencies_at_gamma_cm-1": [100, 100, 106, 110, 111, 111, 118, 120, 120, 121, 121, 130, 133, 133, 133, 133, 136, 138, 149, 149, 160, 163, 168, 172, 175, 175, 225, 227, 254, 254, 269, 280, 386, 386, 386, 396, 396, 402, 421, 421, 431, 431, 433, 436, 473], "frequencies_at_zone_boundary_cm-1": {"q = (1/2, 1/2, 0)": [63, 68, 69, 69, 106, 110, 110, 111, 113, 118, 120, 121, 121, 126, 126, 127, 131, 132, 132, 140, 142, 144, 150, 152, 155, 155, 174, 175, 183, 227, 237, 239, 255, 271, 283, 384, 391, 394, 396, 397, 400, 401, 426, 426, 431, 436, 437, 471], "q = (0, 0, 1) ≡ (1, 0, 0)": [86, 86, 88, 88, 91, 91, 91, 104, 107, 118, 119, 119, 121, 121, 135, 135, 137, 137, 141, 143, 143, 143, 147, 154, 154, 157, 173, 176, 176, 233, 241, 243, 243, 269, 285, 391, 391, 398, 398, 401, 404, 407, 407, 422, 434, 436, 436, 469], "q = (1/2, 0, 1/2)": [90, 90, 92, 92, 101, 101, 103, 103, 115, 115, 120, 120, 122, 122, 129, 129, 135, 135, 140, 140, 147, 147, 151, 151, 162, 162, 165, 165, 220, 220, 248, 248, 256, 256, 389, 389, 391, 391, 394, 394, 405, 405, 408, 408, 429, 429, 434, 434]}, "dispersion_cm-1": {"(ζ, 0, 0)": {"ζ = 0": [0, 0, 0, 100, 100, 106, 110, 111, 111, 118, 120, 120, 121, 121, 130, 133, 133, 133, 133, 136, 138, 149, 149, 160, 163, 168, 172, 175, 175, 225, 227, 254, 254, 269, 280, 386, 386, 386, 396, 396, 402, 421, 421, 431, 431, 433, 436, 473], "ζ = 1/2*": [48, 54, 91, 92, 94, 101, 101, 108, 115, 115, 118, 118, 123, 123, 126, 127, 133, 134, 137, 139, 142, 148, 151, 155, 157, 158, 173, 173, 183, 229, 231, 249, 251, 270, 283, 388, 388, 393, 393, 399, 401, 414, 416, 427, 432, 435, 437, 471], "ζ = 1": [86, 86, 88, 88, 91, 91, 91, 104, 107, 118, 119, 119, 121, 121, 135, 135, 137, 137, 141, 143, 143, 143, 147, 154, 154, 157, 173, 176, 176, 233, 241, 243, 243, 269, 285, 391, 391, 398, 398, 401, 404, 407, 407, 422, 434, 436, 436, 469]}, "(ζ, ζ, 0)": {"ζ = 0": [0, 0, 0, 100, 100, 106, 110, 111, 111, 118, 120, 120, 121, 121, 130, 133, 133, 133, 133, 136, 138, 149, 149, 160, 163, 168, 172, 175, 175, 225, 227, 254, 254, 269, 280, 386, 386, 386, 396, 396, 402, 421, 421, 431, 431, 433, 436, 473], "ζ = 1/4*": [34, 36, 69, 90, 94, 102, 110, 115, 116, 116, 119, 119, 122, 124, 125, 127, 131, 132, 137, 138, 141, 149, 149, 159, 159, 160, 171, 175, 182, 226, 229, 249, 255, 270, 282, 385, 389, 390, 395, 395, 402, 412, 423, 429, 432, 434, 437, 472], "ζ = 1/2": [63, 68, 69, 69, 106, 110, 110, 111, 113, 118, 120, 121, 121, 126, 126, 127, 131, 132, 132, 140, 142, 144, 150, 152, 155, 155, 174, 175, 183, 227, 237, 239, 255, 271, 283, 384, 391, 394, 396, 397, 400, 401, 426, 426, 431, 436, 437, 471]}, "(0, 0, ζ)": {"ζ = 0": [0, 0, 0, 100, 100, 106, 110, 111, 111, 118, 120, 120, 121, 121, 130, 133, 133, 133, 133, 136, 138, 149, 149, 160, 163, 168, 172, 175, 175, 225, 227, 254, 254, 269, 280, 386, 386, 386, 396, 396, 402, 421, 421, 431, 431, 433, 436, 473], "ζ = 1/2*": [82, 82, 97, 99, 99, 100, 103, 110, 113, 113, 116, 116, 126, 128, 128, 129, 130, 130, 141, 144, 144, 154, 154, 157, 157, 158, 165, 167, 217, 221, 242, 253, 257, 257, 386, 388, 393, 393, 397, 397, 402, 403, 409, 409, 428, 431, 431, 437], "ζ = 1": [86, 86, 88, 88, 91, 91, 91, 104, 107, 118, 119, 119, 121, 121, 135, 135, 137, 137, 141, 143, 143, 143, 147, 154, 154, 157, 173, 176, 176, 233, 241, 243, 243, 269, 285, 391, 391, 398, 398, 401, 404, 407, 407, 422, 434, 436, 436, 469]}}, "density_of_states": {"bin_width_cm-1": 25, "percent_of_modes": [0, 1, 2, 8, 18, 18, 12, 2, 1, 5, 5, 1, 0, 0, 0, 10, 7, 9, 1]}, "mean_frequency_cm-1": 221, "mean_frequency_by_element_cm-1": {"W": 141, "Si": 356}, "debye_temperature_of_the_mean_frequency_K": 424, "widest_gap_cm-1": 9, "branch_groups": [{"branches": 34, "range_cm-1": [0, 271], "kinetic_energy_percent": {"W": 86, "Si": 14}}, {"branches": 14, "range_cm-1": [280, 473], "kinetic_energy_percent": {"Si": 95}}], "zero_point_energy_meV_per_atom": 41.1, "vibrational_free_energy_meV_per_atom": {"50 K": 41, "100 K": 38, "200 K": 22, "298 K": -3, "600 K": -121, "1000 K": -337}, "vibrational_entropy_J_per_K_mol_atoms": {"50 K": 2.3, "100 K": 8.9, "200 K": 20.4, "298 K": 28.9, "600 K": 45.2, "1000 K": 57.7}, "isochoric_heat_capacity_J_per_K_mol_atoms": {"50 K": 5.8, "100 K": 13.2, "200 K": 19.8, "298 K": 22.2, "600 K": 24.2, "1000 K": 24.7}, "isochoric_specific_heat_at_298_K_J_per_g_K": 0.177, "mean_on_site_force_constant_N_per_m": {"W": 249, "Si": 224}, "rms_displacement_along_one_axis_at_298_K_Å": {"W": 0.054, "Si": 0.064}, "rms_displacement_along_one_axis_at_0_K_Å": {"W": 0.027, "Si": 0.044}, "rms_displacement_by_axis_at_298_K_Å": {"W": {"c": 0.056, "perpendicular to c": 0.053}, "Si": {"c": 0.076, "perpendicular to c": 0.057}}}, "measured": ["Measured: heat capacity 181.38 J/(mol K) (298.15 K).", "Measured: heat capacity 43.31 cal/(mol K) (293 K).", "Measured: standard entropy 54.9 cal/(mol K), or 28.7 J/(K·mol of atoms) (298 K).", "Measured: standard entropy 54.9 cal/(mol K) (298 K)."], "structure": {"cell": {"a": 9.618, "c": 4.941}, "sites": [["W", "4b", 0, 0.5, 0.25], ["W", "16k", 0.0755, 0.2236, 0], ["Si", "4a", 0, 0, 0.25], ["Si", "8h", 0.1678, 0.6678, 0]], "relaxed_in": "r²SCAN", "starting_structure": "a calculated one from the Materials Project"}, "ground_state": {"method": "r²SCAN", "program": "dft", "energy_above_hull_meV_per_atom": 20, "magnetic_order": "none"}, "notes_on_the_results": {"notes": ["The zone's boundary is listed only where a wave doubles the cell. The softest mode there has 94% of its kinetic energy on W, and moves the atoms mostly along c."]}, "run_times": {"this_property": ["r²SCAN single point (16 atoms, 192 k-points): 17 s on 4 vCPUs (AMD EPYC).", "r²SCAN single point, 33 runs: from 15 s (16 atoms, 192 k-points) to 62 s (32 atoms, 96 k-points) on 16 vCPUs, summing to 22 min.", "phonopy, phonon spectrum and thermal properties from given force constants (16 atoms): 2 s on 4 vCPUs (Intel Xeon).", "phonopy, phonon density of states from given force constants (16 atoms): 2 s on 4 vCPUs (Intel Xeon).", "phonopy, phonon dispersion from given force constants (16 atoms): 1 s on 4 vCPUs (Intel Xeon).", "Together these used 6.0 vCPU-hours."]}}